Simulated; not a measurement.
{"formula": "Sc3GeN", "space_group": "P4/mbm", "property": "Raman spectrum", "method": {"name": "harmonic modes at Γ, from force constants by displacements in r²SCAN", "program": "The DFT code, with our own scripts for the modes and their symmetries", "known_error": "In our tests on 8 metals, half of 23 measured Raman lines were met within 2.1%, but three were 13 to 15% off."}, "notes": ["The lines' areas aren't calculated.", "Scattering by magnons is left out.", "The k-points can move a metal's low modes far: in our tests a denser mesh raised one by half in one metal, and made a large imaginary one real in another."], "caution": "Some of these results are doubtful; see the notes after them.", "values": {"lines_allowed_by_symmetry": 4, "strongest_line_cm-1": null, "strongest_line_percent_of_area": null, "strongest_line_efficiency_1e-9_per_cm_per_sr": null, "total_efficiency_1e-9_per_cm_per_sr": null, "lines": [{"frequency_cm-1": 135, "symmetry": "A1g", "kinetic_energy_and_motion": "Sc 100%"}, {"frequency_cm-1": 207, "symmetry": "Eg", "kinetic_energy_and_motion": "Sc 100%"}, {"frequency_cm-1": 239, "symmetry": "B1g", "kinetic_energy_and_motion": "Sc 100%"}, {"frequency_cm-1": 240, "symmetry": "B2g", "kinetic_energy_and_motion": "Sc 100%"}], "optical_modes_by_where_symmetry_allows_them": {"Raman": "A1g + B1g + B2g + Eg", "infrared": "3A2u + 7Eu", "neither Raman nor infrared": "2A1u + A2g + 2B1u"}}, "structure": {"cell": {"a": 6.095, "c": 4.446}, "sites": [["Sc", "2a", 0, 0, 0], ["Sc", "4h", 0.2026, 0.7026, 0.5], ["Ge", "2d", 0, 0.5, 0], ["N", "2b", 0, 0, 0.5]], "relaxed_in": "r²SCAN", "starting_structure": "a calculated one, made by putting other elements into a structure from the Materials Project or the Crystallography Open Database and relaxing it with the learned potential PET-OMat"}, "ground_state": {"method": "r²SCAN", "program": "dft", "energy_above_hull_meV_per_atom": 72, "magnetic_order": "ferromagnetic"}, "notes_on_the_results": {"notes": ["In r²SCAN the crystal has no gap, so any laser would be in resonance.", "A separate calculation of its harmonic spectrum, by frozen waves, found no imaginary mode at its own wavevectors.", "The remaining notes are on the crystal's structure and ground state.", "DFT often gives a metal weak moments that the real one lacks, so this one's may not be real."]}, "run_times": {"this_property": ["r²SCAN finite-difference Γ-point phonons with their ground state (10 atoms, 504 k-points, spin-polarised): 5.7 min on 16 vCPUs (Intel Xeon)."]}}